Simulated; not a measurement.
{"material": "amorphous Si₀.₆Zr₀.₄O₁.₇₁N₀.₁₉ on GaN", "family": "amorphous insulators on GaN and silicon carbide", "design": {"channel": "GaN", "host": "Si", "guest": "Zr", "share": 0.4, "nitrogen": 0.1}, "what": "one cell of amorphous Si₀.₆Zr₀.₄O₁.₇₁N₀.₁₉", "formula": "Zr15N8O64Si23", "method": "Quenched from the melt with the learned potential PET-MAD, which also gave the vibrations, and relaxed with its cell in r²SCAN (our DFT code). The gap with vibrations is from one snapshot, so its difference from the gap at rest is noisy. A gap is at Γ. It passes over one filled level for every 20 anions, and up to as many empty ones that are spread over fewer than ten atoms. The optical permittivity is from r²SCAN in VASP.", "check_against_measurements": {"summary": "Barriers for holes were compared with 18 photoemission values from three groups, mostly of simple oxides on GaN. A change of insulator within one group's values was 0.63 eV off, against 1.03 eV for predicting no change, but among the metal oxides alone it was hardly better than predicting no change. Barriers for electrons failed the same check (1.6 eV off, no better than no change), and oxynitrides, the interface's own dipole and the other properties are unchecked.", "properties": {"barrier for holes": {"bar": "missed, with an error in a change of 0.63 eV, where 0.5 was allowed and predicting no change gives 1.03", "least_change_taken_as_resolved": "0.65 eV"}}, "failed": {"barrier for electrons": "an error in a change of 1.63 eV, against a bar of 0.50 and 1.60 for predicting no change"}}, "known_limit": "Against 12 measured cases on GaN and SiC, ten of this method's conduction edges were within about 0.8 eV, as often high as low. MgO's was about 3 eV too low, and that of an oxide of Al and Ti 1.5 eV too high. So a change in the barrier for electrons between insulators was no better than predicting none.", "caveats": ["By our own rule, a cell is partly crystallised if its cations' strongest Bragg peak is over half a perfect crystal's. Glassy ones have 0.15 to 0.4 of it, and some lie between.", "The hybrid's gaps of these glasses can miss those of real films by about 2 eV either way. Silica's is 9.9 eV against a measured 8.9 (Afanas'ev and Stesmans, 2000), and MgO's barriers on GaN are 2.3 eV for holes and 0.1 for electrons, against a measured 1.2 and 2.8 (Supardan and colleagues, 2019)."], "quench_ps": 13.8, "partly_crystallised": false, "density_g_cm3": 3.165, "optical_permittivity_zz": 3.02, "gap_ev": {"r2scan": 4.398, "hse06": 5.427, "dielectric_dependent_pbe0": 6.925, "dielectric_dependent_pbe0_with_vibrations": 6.614}, "cations": {"Si": {"anions_around": 4.0, "median_bond_angstrom": 1.639}, "Zr": {"anions_around": 5.733, "median_bond_angstrom": 2.094}}, "largest_force_left_ev_angstrom": 0.049, "structure_from_learned_potential": {"lattice_angstrom": [[11.83, 0.0, 0.0], [0.0, 11.83, 0.0], [0.0, 0.0, 11.83]], "sites_fractional": [["O", 0.8367, 0.587, 0.2293], ["Zr", 0.1721, 0.9533, 0.3847], ["O", 0.8661, 0.8528, 0.6293], ["N", 0.7721, 0.8672, 0.3413], ["O", 0.9758, 0.5261, 0.8129], ["Zr", 0.4445, 0.3088, 0.1611], ["Zr", 0.1884, 0.4861, 0.1312], ["Zr", 0.8864, 0.9512, 0.2106], ["Si", 0.6272, 0.9919, 0.1118], ["O", 0.255, 0.6337, 0.074], ["Si", 0.3794, 0.3646, 0.9376], ["O", 0.1625, 0.8213, 0.2773], ["N", 0.9812, 0.2153, 0.93], ["O", 0.6504, 0.9256, 0.9944], ["O", 0.4297, 0.8551, 0.6104], ["O", 0.2041, 0.5528, 0.817], ["Si", 0.1527, 0.7924, 0.6214], ["O", 0.1133, 0.4189, 0.2728], ["O", 0.6689, 0.2719, 0.7184], ["O", 0.9856, 0.9522, 0.3508], ["Si", 0.6384, 0.9176, 0.3373], ["Si", 0.9176, 0.6592, 0.145], ["Si", 0.2377, 0.1204, 0.1662], ["O", 0.3411, 0.5108, 0.5118], ["O", 0.971, 0.0525, 0.101], ["O", 0.5487, 0.1019, 0.0843], ["O", 0.8161, 0.0386, 0.5176], ["Si", 0.4529, 0.9394, 0.503], ["N", 0.2253, 0.6724, 0.5971], ["O", 0.7538, 0.9842, 0.7994], ["O", 0.3325, 0.9517, 0.4381], ["Si", 0.7994, 0.3059, 0.7213], ["O", 0.2743, 0.8606, 0.9213], ["O", 0.6065, 0.2885, 0.2286], ["O", 0.8911, 0.6048, 0.0197], ["Zr", 0.6239, 0.3665, 0.3868], ["N", 0.1182, 0.4712, 0.5092], ["Si", 0.0495, 0.123, 0.0159], ["N", 0.7239, 0.2102, 0.9958], ["O", 0.2208, 0.9114, 0.6789], ["Si", 0.7546, 0.1161, 0.4209], ["O", 0.7008, 0.5182, 0.4011], ["O", 0.4377, 0.3991, 0.3275], ["O", 0.5472, 0.8882, 0.8093], ["Zr", 0.1457, 0.2647, 0.557], ["Si", 0.2502, 0.99, 0.9581], ["Si", 0.3112, 0.1753, 0.7962], ["Si", 0.6369, 0.9731, 0.8664], ["N", 0.3321, 0.4101, 0.0677], ["O", 0.8367, 0.4059, 0.635], ["O", 0.8434, 0.3519, 0.8493], ["Zr", 0.3927, 0.8693, 0.767], ["O", 0.4129, 0.2136, 0.7197], ["Si", 0.3909, 0.3876, 0.4589], ["Zr", 0.3311, 0.5602, 0.7222], ["O", 0.3424, 0.1939, 0.2091], ["O", 0.5455, 0.8714, 0.4267], ["O", 0.2897, 0.2976, 0.4831], ["O", 0.9865, 0.715, 0.3765], ["O", 0.3328, 0.0506, 0.8585], ["O", 0.174, 0.0741, 0.2742], ["O", 0.6449, 0.053, 0.3674], ["O", 0.9301, 0.4846, 0.4086], ["Zr", 0.8615, 0.0306, 0.6822], ["Si", 0.816, 0.4971, 0.3291], ["O", 0.5746, 0.0966, 0.8642], ["N", 0.5102, 0.3536, 0.5267], ["O", 0.6931, 0.2287, 0.477], ["O", 0.2019, 0.1454, 0.7143], ["O", 0.8747, 0.1964, 0.6933], ["Zr", 0.5477, 0.213, 0.6149], ["O", 0.404, 0.4517, 0.8319], ["Si", 0.948, 0.6356, 0.8992], ["Zr", 0.2219, 0.6898, 0.9284], ["O", 0.0586, 0.7701, 0.7193], ["O", 0.1393, 0.0827, 0.5302], ["Zr", 0.9753, 0.4928, 0.6265], ["O", 0.0949, 0.4461, 0.004], ["O", 0.9162, 0.6474, 0.6067], ["O", 0.0598, 0.7044, 0.9357], ["O", 0.1982, 0.6236, 0.361], ["Zr", 0.0499, 0.3665, 0.868], ["O", 0.3669, 0.7034, 0.8016], ["O", 0.2891, 0.0195, 0.084], ["Si", 0.216, 0.5773, 0.4901], ["O", 0.273, 0.2789, 0.8799], ["Zr", 0.9005, 0.8434, 0.4484], ["O", 0.8702, 0.7178, 0.8193], ["O", 0.8745, 0.3253, 0.0882], ["O", 0.7898, 0.3675, 0.2927], ["O", 0.1231, 0.0328, 0.9368], ["O", 0.032, 0.2851, 0.4392], ["Si", 0.8476, 0.2691, 0.9647], ["Si", 0.0996, 0.7042, 0.3015], ["Zr", 0.7679, 0.2314, 0.1815], ["Si", 0.0499, 0.4141, 0.3916], ["O", 0.0924, 0.8554, 0.5173], ["Si", 0.1441, 0.0294, 0.6574], ["O", 0.0527, 0.6347, 0.1865], ["O", 0.839, 0.1442, 0.3173], ["O", 0.5004, 0.0587, 0.5554], ["O", 0.5806, 0.91, 0.2101], ["O", 0.9023, 0.7945, 0.145], ["O", 0.0239, 0.009, 0.7119], ["Si", 0.9236, 0.7496, 0.6975], ["O", 0.1489, 0.1902, 0.0872], ["N", 0.49, 0.286, 0.9825], ["Si", 0.5865, 0.1827, 0.9724], ["O", 0.7476, 0.0418, 0.1546], ["O", 0.0801, 0.3533, 0.6974]]}, "structure_after_r2scan": {"lattice_angstrom": [[11.877, 0.135, 0.065], [0.135, 11.827, -0.117], [0.065, -0.117, 11.77]], "sites_fractional": [["O", 0.8381, 0.5868, 0.232], ["Zr", 0.173, 0.9528, 0.3835], ["O", 0.8681, 0.8518, 0.6293], ["N", 0.7734, 0.8714, 0.3383], ["O", 0.9774, 0.5241, 0.8141], ["Zr", 0.4495, 0.2993, 0.158], ["Zr", 0.1928, 0.4858, 0.1313], ["Zr", 0.8869, 0.9538, 0.2099], ["Si", 0.6246, 0.9952, 0.1122], ["O", 0.2552, 0.6317, 0.0705], ["Si", 0.3801, 0.3644, 0.9364], ["O", 0.1632, 0.818, 0.2776], ["N", 0.9823, 0.2171, 0.9268], ["O", 0.6458, 0.9248, 0.9948], ["O", 0.4288, 0.8605, 0.6089], ["O", 0.2044, 0.5557, 0.8093], ["Si", 0.1525, 0.7942, 0.6211], ["O", 0.1149, 0.417, 0.2707], ["O", 0.6587, 0.2897, 0.7243], ["O", 0.986, 0.9523, 0.3487], ["Si", 0.6386, 0.9216, 0.3371], ["Si", 0.9182, 0.6582, 0.1471], ["Si", 0.2352, 0.123, 0.1686], ["O", 0.3382, 0.5072, 0.5122], ["O", 0.9632, 0.0644, 0.1021], ["O", 0.5486, 0.1082, 0.0825], ["O", 0.8161, 0.0366, 0.5186], ["Si", 0.4523, 0.9436, 0.5023], ["N", 0.2274, 0.6748, 0.5943], ["O", 0.7556, 0.9719, 0.8012], ["O", 0.333, 0.9551, 0.4361], ["Si", 0.791, 0.3127, 0.7245], ["O", 0.2739, 0.8598, 0.9206], ["O", 0.6114, 0.2855, 0.2295], ["O", 0.8916, 0.6041, 0.0208], ["Zr", 0.6248, 0.3674, 0.3876], ["N", 0.1179, 0.4723, 0.5078], ["Si", 0.0472, 0.1272, 0.0172], ["N", 0.7268, 0.2082, 0.9935], ["O", 0.2196, 0.9113, 0.6809], ["Si", 0.7552, 0.1161, 0.4232], ["O", 0.6997, 0.5185, 0.4026], ["O", 0.4398, 0.3955, 0.327], ["O", 0.5472, 0.882, 0.8083], ["Zr", 0.1483, 0.261, 0.553], ["Si", 0.2491, 0.9897, 0.959], ["Si", 0.3111, 0.174, 0.7978], ["Si", 0.6362, 0.9661, 0.8647], ["N", 0.3371, 0.4065, 0.0711], ["O", 0.8355, 0.4051, 0.6356], ["O", 0.8399, 0.3563, 0.8512], ["Zr", 0.3927, 0.8659, 0.7668], ["O", 0.4126, 0.2119, 0.7217], ["Si", 0.3908, 0.3839, 0.4574], ["Zr", 0.3347, 0.558, 0.7168], ["O", 0.3388, 0.1962, 0.2104], ["O", 0.5472, 0.8738, 0.4259], ["O", 0.2924, 0.2935, 0.48], ["O", 0.9873, 0.7168, 0.3794], ["O", 0.3321, 0.0502, 0.8607], ["O", 0.1718, 0.0756, 0.2762], ["O", 0.6448, 0.0566, 0.3704], ["O", 0.9294, 0.4831, 0.4088], ["Zr", 0.8593, 0.0293, 0.6858], ["Si", 0.8161, 0.4961, 0.3302], ["O", 0.5783, 0.093, 0.8594], ["N", 0.509, 0.353, 0.5273], ["O", 0.6956, 0.2311, 0.481], ["O", 0.2034, 0.1437, 0.7161], ["O", 0.8555, 0.1937, 0.6987], ["Zr", 0.5482, 0.2159, 0.6179], ["O", 0.4014, 0.4496, 0.8303], ["Si", 0.9495, 0.6355, 0.9005], ["Zr", 0.2219, 0.6891, 0.9264], ["O", 0.0586, 0.7735, 0.7199], ["O", 0.1392, 0.0809, 0.5313], ["Zr", 0.9745, 0.4886, 0.627], ["O", 0.1024, 0.4447, 0.0021], ["O", 0.9205, 0.6442, 0.6104], ["O", 0.0597, 0.7027, 0.9379], ["O", 0.1979, 0.6199, 0.3588], ["Zr", 0.053, 0.3655, 0.8673], ["O", 0.3694, 0.7007, 0.7981], ["O", 0.2882, 0.0199, 0.0855], ["Si", 0.2141, 0.577, 0.4895], ["O", 0.2714, 0.28, 0.8818], ["Zr", 0.8995, 0.8493, 0.4478], ["O", 0.8723, 0.7191, 0.8216], ["O", 0.872, 0.3266, 0.0867], ["O", 0.7916, 0.366, 0.293], ["O", 0.1212, 0.0312, 0.9406], ["O", 0.0351, 0.2856, 0.4373], ["Si", 0.8475, 0.2703, 0.9615], ["Si", 0.0996, 0.7028, 0.302], ["Zr", 0.7733, 0.229, 0.1795], ["Si", 0.0515, 0.4143, 0.3903], ["O", 0.0938, 0.8586, 0.5175], ["Si", 0.1434, 0.0298, 0.6594], ["O", 0.0527, 0.6331, 0.1869], ["O", 0.8393, 0.1389, 0.3176], ["O", 0.5, 0.0621, 0.5545], ["O", 0.5779, 0.9166, 0.2112], ["O", 0.9043, 0.7943, 0.1463], ["O", 0.0222, 0.015, 0.7132], ["Si", 0.9256, 0.7496, 0.6991], ["O", 0.1456, 0.1919, 0.0901], ["N", 0.4917, 0.2847, 0.9766], ["Si", 0.591, 0.1825, 0.9666], ["O", 0.7448, 0.0413, 0.1538], ["O", 0.0801, 0.3484, 0.6942]]}, "run_times": ["r²SCAN and HSE06 on the channel's crystal in our DFT code (4 atoms): 11 s on 16 vCPUs (Intel Xeon).", "melt, quench and vibrations of the glass with PET-MAD, 6 runs (110 atoms): 1,999 to 2,077 s each on 4 vCPUs (AMD EPYC).", "r²SCAN relaxation of the glass in our DFT code, 6 runs (110 atoms): 209 to 580 s each on 16 vCPUs (Intel Xeon).", "levels of the glass in our DFT code, once with HSE06 and twice with dielectric-dependent PBE0, 6 runs (110 atoms): 206 to 447 s each on 16 vCPUs (AMD EPYC, Intel Xeon).", "melt and quench of the insulator on the channel with PET-MAD, 10 runs (293 atoms): 727 to 2,037 s each on 16 vCPUs (AMD EPYC, Intel Xeon).", "r²SCAN relaxation of the stack in our DFT code, 10 runs (383 atoms): 413 to 1,326 s each on 16 vCPUs (AMD EPYC, Intel Xeon)."]}